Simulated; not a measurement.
{"material": "SrSnO₃/KTa₀.₂₅Nb₀.₇₅O₃ on KTa₀.₂₅Nb₀.₇₅O₃(001)", "family": "junctions of perovskite oxides", "design": {"substrate": "KTa0.25Nb0.75O3", "face": "001", "first": "SrSnO3", "second": "KTa0.25Nb0.75O3"}, "junction": "SrSnO₃/KTa₀.₂₅Nb₀.₇₅O₃ on KTa₀.₂₅Nb₀.₇₅O₃(001)", "structure": "perovskite", "substrate": "KTa₀.₂₅Nb₀.₇₅O₃", "face": "(001)", "method": {"program": "dft", "version": "0.2.0 for most permittivities and relaxations of superlattices", "settings": "PAW at 520 eV. Each layer is relaxed in r²SCAN as a strained bulk crystal. Its band edges are those of a dielectric-dependent hybrid, which is PBE0 with its share of exact exchange set once to the inverse of the layer's electronic permittivity in r²SCAN. r²SCAN adds the shifts from a finer k-mesh and from spin–orbit coupling. The potentials at the atoms of an r²SCAN superlattice line up the two layers, whose middles are held while the interfaces relax, and the barriers are the mean of its two interfaces'."}, "check_against_measurements": {"summary": "The barrier for holes was compared with five measured junctions (Schafranek et al., 2011; Treske et al., 2015; Baniecki et al., 2017; Kim et al., 2019; Hoffmann et al., 2026), which are too few for a verdict. Two of the five are photoemission values that their authors think 0.3 and 0.4 eV too small, and two more junctions were left out since laboratories disagree. Its mean error was 0.58 eV in a value, more than the measured values' mean size of 0.34 eV, and 0.43 eV in a change between two junctions, which beats predicting no change (0.73 eV) only through one of the five. Two barriers calculated as 1.1 eV were measured as 0.16 and 0.30 eV, and one calculated as −0.54 eV as 0.15 eV. HSE06, which hadn't been chosen beforehand, did better on the same five, with 0.37 eV in a value and 0.16 eV in a change. The barrier for electrons did worse than predicting no change, with a mean error of 1.2 eV on six junctions, whose values were derived from valence offsets and gaps, or from tunnelling fits that their authors call underestimates (Kim et al., 2017 and 2019; Cho et al., 2021). Alloys and the gaps are unchecked.", "properties": {"barrier for holes": {"bar": "missed, with too few cases, an error in a change of 0.43 eV, against a bar of 0.35 and 0.73 for predicting no change, and an error in a value of 0.58 eV, against a bar of 0.17", "least_change_taken_as_resolved": "0.75 eV"}}, "failed": {"barrier for electrons": "an error in a change of 0.83 eV, against a bar of 0.13 and 0.27 for predicting no change"}}, "warnings": "An alloy is one small ordered cell, the interfaces are undoped, and the atoms don't vibrate. Whether a layer could be grown, or would relax its strain, separate or take another structure, is untested. Each bulk layer keeps a centre of inversion, so a ferroelectric is calculated unpolarised. The superlattice's free planes can polarise. In five junctions with a titanate, barring their moves in the plane changed the r²SCAN line-up by up to 0.05 eV. Relaxed in the DFT code's r²SCAN, eleven alloys' lattice constants lay from 0.1% below to 0.8% above the interpolated ones, so an alloy's strains can be out by that much. Two B cations in equal amounts are in rock-salt order, whose gap may be far from a random alloy's. The layers share an AO plane at one interface and a BO₂ plane at the other, and the barriers are the mean of the two. Those planes leave no charge even where the cations' valences differ, so any electron gas is left out.", "definitions": "The barrier for electrons is the second layer's conduction edge less the first's, and that for holes is the first's valence edge less the second's. Of the four methods, the last is the result, and the only one that the check against measurements speaks of. The substrate only sets the lattice in the plane. Strain is positive under tension, against a lattice that in an alloy is interpolated linearly between calculated ones.", "barriers_from_the_first_layer_into_the_second_eV": {"r²SCAN": {"electrons": -0.764, "holes": -0.057}, "HSE06": {"electrons": -0.686, "holes": -0.174}, "dielectric-dependent hybrid": {"electrons": -0.845, "holes": -0.61}, "that hybrid with spin–orbit coupling": {"electrons": -0.869, "holes": -0.615}}, "calculated_alignment": "straddling (type I)", "layers": [{"material": "SrSnO₃", "is_an_ordered_model_of_an_alloy": false, "strains_along_the_cell_vectors_in_the_plane_percent": [-1.29, -1.29], "principal_strains_in_the_plane_percent": [-1.29, -1.29], "strain_along_the_growth_percent": 1.04, "mean_bonds_A": {"Sn–O": 2.051}, "mean_B_O_B_angles_degrees": {"in the plane": 156.8, "across the plane": 160.4}, "electronic_permittivity_r2scan": 3.94, "share_of_exact_exchange": 0.253, "orbitals_of_the_edges_r2scan": {"valence": {"O 2p": 0.992, "Sr 4p": 0.005}, "conduction": {"O 2s": 0.244, "O 2p": 0.196, "Sn 5s": 0.459, "Sr 4s": 0.008, "Sr 5s": 0.093}}, "gap_eV": {"r²SCAN": 2.814, "HSE06": 3.741, "dielectric-dependent hybrid": 4.498, "that hybrid with spin–orbit coupling": 4.503}, "structure_before_relaxing_A": {"symbols": ["O", "O", "O", "O", "O", "O", "O", "O", "O", "O", "O", "O", "Sn", "Sn", "Sn", "Sn", "Sr", "Sr", "Sr", "Sr"], "cell": [[5.649, 0.0, 0.0], [0.0, 5.649, 0.0], [0.0, 0.0, 8.157452]], "positions": [[1.271025, 1.553475, -0.203925], [4.095525, 1.271025, 0.203925], [1.553475, 4.377975, -0.203925], [4.377975, 4.095525, 0.203925], [0.282466, 0.0, 2.039363], [2.542034, 2.8245, 2.039363], [1.271025, 1.553475, 4.282651], [4.095525, 1.271025, 3.874801], [1.553475, 4.377975, 4.282651], [4.377975, 4.095525, 3.874801], [-0.282466, 0.0, 6.118089], [3.106966, 2.8245, 6.118089], [0.0, 0.0, 0.0], [2.8245, 2.8245, 0.0], [0.0, 0.0, 4.078726], [2.8245, 2.8245, 4.078726], [2.8245, 0.0, 2.039363], [0.0, 2.8245, 2.039363], [2.8245, 0.0, 6.118089], [0.0, 2.8245, 6.118089]]}, "structure_after_relaxing_A": {"symbols": ["O", "O", "O", "O", "O", "O", "O", "O", "O", "O", "O", "O", "Sn", "Sn", "Sn", "Sn", "Sr", "Sr", "Sr", "Sr"], "cell": [[5.649, 0.0, 0.0], [0.0, 5.649, 0.0], [0.0, 0.0, 8.178366]], "positions": [[1.191267, 1.631858, 7.910606], [4.015767, 1.192642, 0.26776], [1.633233, 4.456358, 7.910606], [4.457733, 4.017142, 0.26776], [0.346971, 0.063915, 2.044591], [2.477529, 2.888415, 2.044591], [1.191267, 1.631858, 4.356943], [4.015767, 1.192642, 3.821423], [1.633233, 4.456358, 4.356943], [4.457733, 4.017142, 3.821423], [5.302029, -0.063915, 6.133774], [3.171471, 2.760585, 6.133774], [0.0, -0.0, -0.0], [2.8245, 2.8245, -0.0], [0.0, -0.0, 4.089183], [2.8245, 2.8245, 4.089183], [2.853223, -0.152339, 2.044591], [-0.028723, 2.672161, 2.044591], [2.795777, 0.152339, 6.133774], [0.028723, 2.976839, 6.133774]]}}, {"material": "KTa₀.₂₅Nb₀.₇₅O₃", "is_an_ordered_model_of_an_alloy": true, "strains_along_the_cell_vectors_in_the_plane_percent": [0.0, 0.0], "principal_strains_in_the_plane_percent": [0.0, 0.0], "strain_along_the_growth_percent": 0.01, "mean_bonds_A": {"Ta–O": 1.996, "Nb–O": 1.998}, "mean_B_O_B_angles_degrees": {"in the plane": 180.0, "across the plane": 180.0}, "electronic_permittivity_r2scan": 5.52, "share_of_exact_exchange": 0.181, "orbitals_of_the_edges_r2scan": {"valence": {"O 2p": 1.0}, "conduction": {"Ta 5d": 0.015, "Nb 4d": 0.985}}, "gap_eV": {"r²SCAN": 1.993, "HSE06": 2.881, "dielectric-dependent hybrid": 3.043, "that hybrid with spin–orbit coupling": 3.019}, "structure_before_relaxing_A": {"symbols": ["O", "O", "O", "O", "O", "O", "O", "O", "O", "O", "O", "O", "Ta", "Nb", "Nb", "Nb", "K", "K", "K", "K"], "cell": [[5.649, 0.0, 0.0], [0.0, 5.649, 0.0], [0.0, 0.0, 7.989]], "positions": [[1.271025, 1.553475, -0.199722], [4.095525, 1.271025, 0.199722], [1.553475, 4.377975, -0.199722], [4.377975, 4.095525, 0.199722], [0.282454, 0.0, 1.99725], [2.542046, 2.8245, 1.99725], [1.271025, 1.553475, 4.194222], [4.095525, 1.271025, 3.794778], [1.553475, 4.377975, 4.194222], [4.377975, 4.095525, 3.794778], [-0.282454, 0.0, 5.99175], [3.106954, 2.8245, 5.99175], [0.0, 0.0, 0.0], [2.8245, 2.8245, 0.0], [0.0, 0.0, 3.9945], [2.8245, 2.8245, 3.9945], [2.8245, 0.0, 1.99725], [0.0, 2.8245, 1.99725], [2.8245, 0.0, 5.99175], [0.0, 2.8245, 5.99175]]}, "structure_after_relaxing_A": {"symbols": ["O", "O", "O", "O", "O", "O", "O", "O", "O", "O", "O", "O", "Ta", "Nb", "Nb", "Nb", "K", "K", "K", "K"], "cell": [[5.649, 0.0, 0.0], [0.0, 5.649, 0.0], [1.2e-05, -1e-05, 7.989655]], "positions": [[1.411068, 1.411091, 7.989617], [4.237901, 1.411053, 4.5e-05], [1.411111, 4.237938, 7.98961], [4.237943, 4.2379, 3.8e-05], [0.0001, -1.1e-05, 1.995743], [2.8244, 2.824479, 1.997378], [1.412139, 1.412164, 3.994866], [4.236888, 1.412089, 3.99478], [1.412124, 4.236901, 3.994875], [4.236873, 4.236826, 3.994789], [5.648912, 1e-06, 5.993912], [2.824612, 2.824512, 5.992277], [0.0, 0.0, -0.0], [2.8245, 2.8245, -0.0], [6e-06, -5e-06, 3.994828], [2.824506, 2.824495, 3.994828], [2.824536, -2.1e-05, 2.000396], [-2.4e-05, 2.824503, 2.000388], [2.824476, 1.1e-05, 5.989259], [3.6e-05, 2.824488, 5.989267]]}}], "superlattice": {"thicknesses_A": {"KTa₀.₂₅Nb₀.₇₅O₃": 22.0, "SrSnO₃": 26.6}, "atoms_held": [1, 3, 6, 8, 11, 14, 17, 20, 23, 26, 29, 31, 34, 36, 39, 42, 45, 48, 51, 53, 56, 59, 63, 66, 70, 73, 76, 79, 82, 85, 89, 92, 95, 98, 102, 105, 108, 111, 115, 118], "structure_before_relaxing_A": {"symbols": ["O", "O", "O", "O", "O", "O", "O", "O", "O", "O", "O", "O", "O", "O", "O", "O", "O", "O", "O", "O", "O", "O", "O", "O", "O", "O", "O", "O", "O", "O", "O", "O", "O", "Ta", "Ta", "Ta", "Nb", "Nb", "Nb", "Nb", "Nb", "Nb", "Nb", "Nb", "K", "K", "K", "K", "K", "K", "K", "K", "K", "K", "K", "O", "O", "O", "O", "O", "O", "O", "O", "O", "O", "O", "O", "O", "O", "O", "O", "O", "O", "O", "O", "O", "O", "O", "O", "O", "O", "O", "O", "O", "O", "O", "O", "O", "O", "O", "O", "O", "O", "O", "Sn", "Sn", "Sn", "Sn", "Sn", "Sn", "Sn", "Sn", "Sn", "Sn", "Sn", "Sn", "Sn", "Sr", "Sr", "Sr", "Sr", "Sr", "Sr", "Sr", "Sr", "Sr", "Sr", "Sr", "Sr", "Sr"], "cell": [[5.649, 0.0, 0.0], [0.0, 5.649, 0.0], [3.3e-05, -2.8e-05, 48.551241]], "positions": [[1.411089, 1.411073, 48.551203], [1.411068, 1.411091, 7.989617], [1.41108, 1.411081, 15.979272], [4.237913, 1.411043, 7.9897], [4.237925, 1.411033, 15.979355], [1.411132, 4.23792, 48.551196], [1.411111, 4.237938, 7.98961], [1.411123, 4.237928, 15.979265], [4.237955, 4.23789, 7.989693], [4.237967, 4.23788, 15.979348], [0.0001, 5.648989, 1.995743], [0.000112, 5.648979, 9.985398], [0.000124, 5.648969, 17.975053], [2.8244, 2.824479, 1.997378], [2.824412, 2.824469, 9.987033], [2.824424, 2.824459, 17.976688], [1.412139, 1.412164, 3.994866], [1.412151, 1.412154, 11.984521], [1.412163, 1.412144, 19.974176], [4.236888, 1.412089, 3.99478], [4.2369, 1.412079, 11.984435], [4.236912, 1.412069, 19.97409], [1.412124, 4.236901, 3.994875], [1.412136, 4.236891, 11.98453], [1.412148, 4.236881, 19.974185], [4.236873, 4.236826, 3.994789], [4.236885, 4.236816, 11.984444], [4.236897, 4.236806, 19.974099], [5.648912, 1e-06, 5.993912], [5.648924, 5.648991, 13.983567], [2.824612, 2.824512, 5.992277], [2.824624, 2.824502, 13.981932], [2.824636, 2.824492, 21.971587], [0.0, -0.0, -0.0], [1.2e-05, 5.64899, 7.989655], [2.4e-05, 5.64898, 15.97931], [2.824512, 2.82449, 7.989655], [2.824524, 2.82448, 15.97931], [6e-06, 5.648995, 3.994828], [1.8e-05, 5.648985, 11.984483], [3e-05, 5.648975, 19.974138], [2.824506, 2.824495, 3.994828], [2.824518, 2.824485, 11.984483], [2.82453, 2.824475, 19.974138], [2.824536, 5.648979, 2.000396], [2.824548, 5.648969, 9.990051], [2.82456, 5.648959, 17.979706], [5.648976, 2.824503, 2.000388], [5.648988, 2.824493, 9.990043], [5.649, 2.824483, 17.979698], [2.824476, 1.1e-05, 5.989259], [2.824488, 1e-06, 13.978914], [3.6e-05, 2.824488, 5.989267], [4.8e-05, 2.824478, 13.978922], [6e-05, 2.824468, 21.968577], [1.1913, 1.631831, 23.748383], [1.1913, 1.631831, 31.926749], [1.1913, 1.63183, 40.105115], [4.0158, 1.192614, 24.283903], [4.0158, 1.192614, 32.462269], [4.0158, 1.192614, 40.640635], [4.015767, 1.192642, 0.26776], [1.633266, 4.45633, 23.748383], [1.633266, 4.45633, 31.926749], [1.633266, 4.45633, 40.105115], [4.457766, 4.017114, 24.283903], [4.457766, 4.017114, 32.462269], [4.457766, 4.017114, 40.640635], [4.457733, 4.017142, 0.26776], [0.347004, 0.063887, 26.060734], [0.347004, 0.063887, 34.2391], [0.347004, 0.063887, 42.417466], [2.477562, 2.888388, 26.060734], [2.477562, 2.888388, 34.2391], [2.477562, 2.888388, 42.417466], [1.1913, 1.63183, 28.373086], [1.1913, 1.631831, 36.551452], [1.1913, 1.631831, 44.729818], [4.0158, 1.192614, 27.837566], [4.0158, 1.192614, 36.015932], [4.0158, 1.192614, 44.194298], [1.633266, 4.45633, 28.373086], [1.633266, 4.45633, 36.551452], [1.633266, 4.45633, 44.729818], [4.457766, 4.017114, 27.837566], [4.457766, 4.017114, 36.015932], [4.457766, 4.017114, 44.194298], [5.302062, 5.585058, 21.971551], [5.302062, 5.585058, 30.149917], [5.302062, 5.585058, 38.328283], [5.302062, 5.585058, 46.506649], [3.171504, 2.760558, 30.149917], [3.171504, 2.760558, 38.328283], [3.171504, 2.760558, 46.506649], [3.3e-05, 5.648972, 24.016143], [3.3e-05, 5.648972, 32.194509], [3.3e-05, 5.648972, 40.372875], [2.824533, 2.824473, 24.016143], [2.824533, 2.824472, 32.194509], [2.824533, 2.824472, 40.372875], [2.8245, 2.8245, 0.0], [3.3e-05, 5.648972, 28.105326], [3.3e-05, 5.648972, 36.283692], [3.3e-05, 5.648972, 44.462058], [2.824533, 2.824472, 28.105326], [2.824533, 2.824472, 36.283692], [2.824533, 2.824472, 44.462058], [2.853256, 5.496634, 26.060734], [2.853256, 5.496634, 34.2391], [2.853256, 5.496634, 42.417466], [5.62031, 2.672134, 26.060734], [5.62031, 2.672134, 34.2391], [5.62031, 2.672134, 42.417466], [2.79581, 0.152311, 21.971551], [2.79581, 0.152311, 30.149917], [2.79581, 0.152311, 38.328283], [2.79581, 0.152311, 46.506649], [0.028756, 2.976812, 30.149917], [0.028756, 2.976812, 38.328283], [0.028756, 2.976812, 46.506649]]}, "structure_after_relaxing_A": {"symbols": ["O", "O", "O", "O", "O", "O", "O", "O", "O", "O", "O", "O", "O", "O", "O", "O", "O", "O", "O", "O", "O", "O", "O", "O", "O", "O", "O", "O", "O", "O", "O", "O", "O", "Ta", "Ta", "Ta", "Nb", "Nb", "Nb", "Nb", "Nb", "Nb", "Nb", "Nb", "K", "K", "K", "K", "K", "K", "K", "K", "K", "K", "K", "O", "O", "O", "O", "O", "O", "O", "O", "O", "O", "O", "O", "O", "O", "O", "O", "O", "O", "O", "O", "O", "O", "O", "O", "O", "O", "O", "O", "O", "O", "O", "O", "O", "O", "O", "O", "O", "O", "O", "Sn", "Sn", "Sn", "Sn", "Sn", "Sn", "Sn", "Sn", "Sn", "Sn", "Sn", "Sn", "Sn", "Sr", "Sr", "Sr", "Sr", "Sr", "Sr", "Sr", "Sr", "Sr", "Sr", "Sr", "Sr", "Sr"], "cell": [[5.649, 0.0, 0.0], [0.0, 5.649, 0.0], [3.3e-05, -2.8e-05, 48.551241]], "positions": [[1.416598, 1.366117, 48.339231], [1.411068, 1.411091, 7.989617], [1.382971, 1.414028, 15.969441], [4.237913, 1.411043, 7.9897], [4.212405, 1.412491, 15.986111], [1.359818, 4.247843, 48.338839], [1.411111, 4.237938, 7.98961], [1.384908, 4.238258, 15.969265], [4.237955, 4.23789, 7.989693], [4.20965, 4.239387, 15.988192], [0.06864, 5.644373, 1.973829], [0.000112, 5.648979, 9.985398], [0.015968, 5.643722, 17.971405], [2.761792, 2.813766, 2.041804], [2.824412, 2.824469, 9.987033], [2.780559, 2.815109, 17.972513], [1.409367, 1.377207, 4.022403], [1.412151, 1.412154, 11.984521], [1.437045, 1.357545, 20.048176], [4.245383, 1.376517, 3.979251], [4.2369, 1.412079, 11.984435], [4.218981, 1.379639, 19.924192], [1.406818, 4.212459, 4.025593], [1.412136, 4.236891, 11.98453], [1.429406, 4.235677, 20.040215], [4.240075, 4.211589, 3.981753], [4.236885, 4.236816, 11.984444], [4.220347, 4.233084, 19.924976], [5.639414, -0.006904, 5.997984], [5.648924, 5.648991, 13.983567], [2.833374, 2.813608, 5.999995], [2.824624, 2.824502, 13.981932], [2.94594, 2.78185, 21.913449], [-0.019392, 0.0168, 0.011029], [1.2e-05, 5.64899, 7.989655], [0.079248, 5.660656, 15.975722], [2.824512, 2.82449, 7.989655], [2.902, 2.836629, 15.97707], [0.006939, 5.767913, 4.013512], [1.8e-05, 5.648985, 11.984483], [-0.013056, 5.759191, 19.976121], [2.820062, 2.949612, 3.980653], [2.824518, 2.824485, 11.984483], [2.834435, 2.940223, 19.976139], [2.829783, 5.690372, 1.999603], [2.824548, 5.648969, 9.990051], [2.836898, 5.679094, 17.953419], [5.641575, 2.86449, 2.001498], [5.648988, 2.824493, 9.990043], [5.67082, 2.852415, 17.967831], [2.827697, 0.027946, 6.001872], [2.824488, 1e-06, 13.978914], [-0.002237, 2.85246, 6.001918], [4.8e-05, 2.824478, 13.978922], [0.007023, 2.881618, 22.003396], [1.254383, 1.563898, 23.863624], [1.1913, 1.631831, 31.926749], [1.186459, 1.63496, 40.117595], [4.033237, 1.181587, 24.160844], [4.0158, 1.192614, 32.462269], [4.009262, 1.184509, 40.634835], [4.308069, 1.440379, -0.00773], [1.679109, 4.473123, 23.82442], [1.633266, 4.45633, 31.926749], [1.637479, 4.459012, 40.117338], [4.429511, 4.039299, 24.253663], [4.457766, 4.017114, 32.462269], [4.463262, 4.009003, 40.634715], [4.22419, 4.312478, -0.007985], [0.301529, 0.04274, 26.069891], [0.347004, 0.063887, 34.2391], [0.315741, 0.051921, 42.4147], [2.523802, 2.870964, 26.068987], [2.477562, 2.888388, 34.2391], [2.508718, 2.876921, 42.416928], [1.186792, 1.636484, 28.357424], [1.1913, 1.631831, 36.551452], [1.143367, 1.663484, 44.672844], [4.006652, 1.176689, 27.854077], [4.0158, 1.192614, 36.015932], [3.983409, 1.144973, 44.271162], [1.645486, 4.462059, 28.359877], [1.633266, 4.45633, 36.551452], [1.673887, 4.488542, 44.676178], [4.479844, 3.994256, 27.861996], [4.457766, 4.017114, 36.015932], [4.488298, 3.974375, 44.271943], [5.484674, 5.624756, 21.916469], [5.30819, 5.585318, 30.15424], [5.302062, 5.585058, 38.328283], [5.445127, 5.627531, 46.523167], [3.167504, 2.758179, 30.154824], [3.171504, 2.760558, 38.328283], [3.058839, 2.792111, 46.498673], [0.025312, 5.622518, 24.023153], [3.3e-05, 5.648972, 32.194509], [-0.004214, 5.647106, 40.368854], [2.819545, 2.815639, 24.025145], [2.824533, 2.824472, 32.194509], [2.828137, 2.82255, 40.369071], [2.822553, 2.83951, -0.000872], [-0.002141, 5.644835, 28.11045], [3.3e-05, 5.648972, 36.283692], [0.0114, 5.63361, 44.459137], [2.832971, 2.823634, 28.110364], [2.824533, 2.824472, 36.283692], [2.810384, 2.808441, 44.461271], [2.846641, 5.521171, 26.036159], [2.853256, 5.496634, 34.2391], [2.845781, 5.49742, 42.422559], [5.63704, 2.679816, 26.047693], [5.62031, 2.672134, 34.2391], [5.626452, 2.673721, 42.423066], [2.819544, 0.11287, 22.027829], [2.797368, 0.151113, 30.145508], [2.79581, 0.152311, 38.328283], [2.836279, 0.052655, 46.534921], [0.02949, 2.974042, 30.144177], [0.028756, 2.976812, 38.328283], [-0.014911, 2.876873, 46.536481]]}}, "run_times": ["r²SCAN relaxation of a strained layer in the DFT code, 4 runs (20 atoms): 31 to 47 s each on 16 vCPUs (AMD EPYC, Intel Xeon).", "r²SCAN bands and permittivity of a strained layer in the DFT code, 2 runs (20 atoms): 56 to 63 s each on 16 vCPUs (AMD EPYC).", "r²SCAN, HSE06, dielectric-dependent hybrid and spin–orbit levels of a strained layer in the DFT code, 2 runs (20 atoms): 105 to 195 s each on 16 vCPUs (AMD EPYC, Intel Xeon).", "r²SCAN relaxation of the superlattice (120 atoms): 337 s on 16 vCPUs (AMD EPYC)."]}